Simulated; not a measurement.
{"formula": "AgAu2GeS4", "space_group": "I222", "property": "one free layer's structure and bands, and the energy to peel it off the crystal", "method": {"name": "r²SCAN+rVV10", "program": "dft", "known_error": "Layers with moments or a Hubbard U are all but untested against measurement, and in our tests of r²SCAN+rVV10 on others its exfoliation energies lay within the wide scatter of measurements for three crystals and 35% under the one measurement for a fourth, and of gapless layers only graphene has been compared, whose work function it put 0.3 eV too low."}, "notes": ["Energies are for each Å² that the layer has in the crystal.", "The layer's values leave out spin–orbit coupling.", "r²SCAN can give a metal moments that the real one lacks, so the layer's may be false, and so may the bands that it has with them.", "The layer was relaxed with about 14 Å of vacuum between its images, keeping its symmetry, and wasn't tested for distortions or unstable vibrations. Its cell is converged to about 0.3% by its stress, with any steps made between relaxations in fixed cells.", "The space group and the ground state are the bulk crystal's, as are the sizes of the errors in the later notes, though their warnings about the method hold for the layer too."], "caution": "Some of these results are doubtful; see the notes after them.", "structure": {"free_layer": {"layer_group_in_its_standard_setting": "p222", "cell": {"a": 6.461, "b": 5.858, "gamma": 90.0}, "columns": ["element", "x", "y", "height_Å", "moment_within_its_sphere_μB"], "atoms": [["Ag", 0.5, 0.5, 0.0, 0.18], ["Au", 0.2497, 0.0, 0.0, 0.07], ["Au", 0.7503, 0.0, 0.0, 0.07], ["Ge", 0.0, 0.5, 0.0, 0.0], ["S", 0.2159, 0.6863, -1.378, 0.1], ["S", 0.7841, 0.3137, -1.378, 0.1], ["S", 0.2159, 0.3137, 1.378, 0.1], ["S", 0.7841, 0.6863, 1.378, 0.1]], "relaxed_in": "r²SCAN+rVV10"}, "bulk_crystal": {"cell": {"a": 6.321, "b": 6.261, "c": 8.654}, "sites": [["Ag", "2a", 0, 0, 0], ["Au", "4h", 0.5, 0.2704, 0], ["Ge", "2d", 0, 0.5, 0], ["S", "8k", 0.1966, 0.2874, 0.8485]], "relaxed_in": "r²SCAN+rVV10", "starting_structure": "a calculated one from the Alexandria database"}}, "values": {"exfoliation_energy_meV_per_Å2": 24.4, "exfoliation_energy_meV_per_atom": 120, "layer_band_gap_eV": 0.0, "layer_work_function_eV": 6.05, "layer_magnetic_order": "ferromagnetic", "layer_net_moment_μB_per_formula_unit": 0.94, "layer_thickness_between_outermost_nuclei_Å": 2.76, "layer_strain_when_freed_percent": {"least": -7.3, "greatest": 3.2}, "layer_spacing_in_the_crystal_Å": 4.33, "shortest_contact_between_layers_Å": 3.28}, "ground_state": {"method": "r²SCAN+rVV10", "program": "dft", "energy_above_hull_meV_per_atom": 99, "magnetic_order": "none"}, "notes_on_the_results": {"notes": ["The layer's bands touch or nearly do, so in this method any gap is under 0.05 eV.", "Unlike the crystal, the free layer has moments, from a start with parallel spins, which alone was tried.", "The shortest contact between the crystal's layers is Au–S, which may be partly a chemical bond, unlike those in the van der Waals crystals of our tests."]}, "run_times": {"this_property": ["r²SCAN+rVV10 single point, 10 runs (8 atoms): from 13 s (81 k-points, spin-polarised, cell with vacuum) to 74 s (1,215 k-points) on 16 vCPUs, summing to 5.3 min.", "r²SCAN+rVV10 single point (8 atoms, 81 k-points, cell with vacuum): 17 s on 4 vCPUs (AMD EPYC).", "r²SCAN+rVV10 relaxation in a fixed cell, 9 runs (8 atoms, 81 k-points, spin-polarised, cell with vacuum): from 17 s (5 steps) to 52 s (4 steps) on 16 vCPUs, summing to 4.2 min.", "r²SCAN+rVV10 single point with band energies, 3 runs (8 atoms, 90 k-points, spin-polarised, cell with vacuum): from 15 s (bands at 11 k-points) to 84 s (bands at 102 k-points) on 16 vCPUs, summing to 2.0 min.", "Together these used 3.1 vCPU-hours."]}}